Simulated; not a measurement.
{"formula": "CaMg2VF8", "space_group": "Cmmm", "property": "magnetic ordering temperature, exchange couplings and magnons", "method": {"name": "r²SCAN+U (U = 1 eV on V) fit to collinear orders' energies, with a classical Monte Carlo", "program": "The DFT code and UppASD 6.0.2", "known_error": "On oxides and fluorides with a U it was mostly too low, and came within a quarter of the measured ordering temperature for 7 of 9 in our first test but only 1 of 11 in a second, where it gave 0.1 to 2 times the measured one, and it was far too high for a ferromagnetic iodide."}, "notes": ["These values belong to the calculated collinear order, which may well not be the real one, and another order would have others.", "The couplings are from the energies of collinear orders, with the relaxed crystal held. 10 runs were made, in cells of up to 24 atoms. The k-meshes have 32 to 36 points.", "The model leaves out anisotropy, which can hold a collinear order against a small gain.", "The Curie–Weiss temperature is much rougher than an ordering temperature, and can have the wrong sign where couplings compete.", "A coupling's neighbours are the number of such pairs that an atom of its first site has, on average.", "With the same couplings, quantum spins S would have mean-field and Curie–Weiss temperatures (S + 1)/S times as large as these classical ones.", "With a U the couplings and magnons may still be too strong. Classical spins order too low, which can hide that in the temperature.", "The remaining notes are on the crystal's structure and ground state.", "In our tests on five chlorides and bromides, the gap in r²SCAN with a U was up to 1.5 eV too narrow. We have tested no fluoride, whose gap may be several eV too narrow.", "r²SCAN+U can choose the wrong magnetic order, or give one to a crystal that really has none."], "caution": "Some of these results are doubtful; see the notes after them.", "structure": {"cell": {"a": 6.82, "b": 6.876, "c": 6.368}, "sites": [["Ca", "2a", 0, 0, 0], ["Mg", "4l", 0, 0.5, 0.2561], ["V", "2d", 0, 0, 0.5], ["F", "4i", 0, 0.322, 0], ["F", "4j", 0, 0.3083, 0.5], ["F", "8o", 0.2123, 0, 0.2656]], "relaxed_in": "r²SCAN+U (U = 1 eV on V)", "starting_structure": "a calculated one from the Alexandria database"}, "values": {"curie_temperature_K": null, "mean_field_temperature_K": null, "curie_weiss_temperature_K": -0.45, "model_keeps_the_order": false, "magnon_bandwidth_meV": null, "mean_spins_with_what_they_induce_μB": {"V": 3.0}, "chief_couplings": [{"pair": "V–V", "distance_Å": 4.84, "neighbours": 4, "J_meV": 0.01}, {"pair": "V–V", "distance_Å": 6.37, "neighbours": 2, "J_meV": -0.06}, {"pair": "V–V", "distance_Å": 6.82, "neighbours": 2, "J_meV": -0.02}, {"pair": "V–V", "distance_Å": 8.0, "neighbours": 8, "J_meV": 0.0}, {"pair": "V–V", "distance_Å": 9.33, "neighbours": 4, "J_meV": 0.0}]}, "ground_state": {"method": "r²SCAN+U", "program": "dft", "energy_above_hull_meV_per_atom": 43, "magnetic_order": "ferromagnetic", "kind_of_order_is_decided_in_this_method": false}, "notes_on_the_results": {"notes": ["They are fitted to E = −Σ J e·e over pairs of unit vectors, so a positive J favours parallel spins. There are 5 couplings, out to 9.3 Å, which take in those of longer bonds. The fit has no separate term for one bond within that reach. They have as many terms as there are energies, so nothing tests the fit. One of the orders lies 0.15 meV per spin below the calculated order.", "All of one atom's couplings add up to: V −0.12 meV.", "Cooled in UppASD, the model ends in a spiral with a period of about 10 Å, 0.15 meV per spin below this order. In that state the V–V pairs at 6.37 Å that are parallel in this order have a mean cosine of −1.00, and the V–V pairs at 6.82 Å that are parallel in this order have a mean cosine of −0.81.", "In a classical Monte Carlo (UppASD) the cooled state orders at 0.37 K, against 0.70 K in mean field. Since that state isn't the collinear order that was calculated, neither of its temperatures is given as a value.", "The remaining notes are on the crystal's structure and ground state.", "The magnetic order is undecided, since the lowest states are too close to rank with confidence.", "The gap depends on the order: in r²SCAN+U and on the same k-points, another state, with opposed spins and no net moment, has a gap that is 0.12 eV wider."]}, "run_times": {"this_property": ["r²SCAN+U single point, 10 runs (24 atoms, spin-polarised): from 21 s (32 k-points) to 29 s (36 k-points) on 4 vCPUs (AMD EPYC), summing to 4.1 min.", "UppASD, classical Heisenberg Monte Carlo temperature scan with the model's ground state (1 spin and 10 couplings per cell, supercells of some thousands of spins): 18 s on 16 vCPUs (Intel Xeon).", "Together these used 21 vCPU-minutes."]}}